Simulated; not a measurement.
{"formula": "Rh3SnB", "space_group": "P4/mbm", "property": "orbital make-up of the electronic states", "method": {"name": "r²SCAN, with Löwdin's projections of the states", "program": "our DFT code", "known_error": "In our tests on 61 crystals, our DFT code and VASP agreed within 0.05 eV on a centre and 1 point on a share nine times in ten, but another choice of orbitals often changes a share by 10 to 60% of itself, and typically moves a centre by 0.1 eV, or by 0.3 for an early metal's d and 0.7 for a metal's p."}, "notes": ["Our DFT code projects the states on free atoms' orbitals, made orthogonal by Löwdin's method, and our own script averages over energy, so counts and shares are approximate.", "A shell's centre is the mean energy of the middle 80% of its filled states, over all its element's atoms, and its marks are the means around their 10% and 90% points. Its count includes its share of the bonds, so a formally empty shell has one too.", "Energies are from the Fermi level, and states are counted down to −12 eV, or −17 for Sn 5s, Sn 5p and B 2p. A shell may have gaps between its marks, so its centre is a mean and needn't be a level. Weight in a distant band can pull a mark far out, and the centre too.", "Densities of states are of both spins, and are converged to about 5%, except beside narrow peaks and in dips. Those at the Fermi level are averaged over about 0.1 eV, so beside a steep edge they take in its tail.", "The rest of the states lies in shells that aren't named, such as most elements' outer s, or in no orbital, as between the atoms. Most metals' empty p shells aren't projected on, so their neighbours' counts and shares take in part of that weight.", "These states are calculated without spin–orbit coupling, which would split Sn 5p."], "values": {"filled_shells": {"Rh 4d": {"electrons_per_atom": 8.3, "centre_eV": -2.77, "lower_mark_eV": -5.6, "upper_mark_eV": -0.8}, "Sn 5s": {"electrons_per_atom": 1.3, "centre_eV": -8.46, "lower_mark_eV": -9.5, "upper_mark_eV": -4.9}, "Sn 5p": {"electrons_per_atom": 2.4, "centre_eV": -4.17, "lower_mark_eV": -6.1, "upper_mark_eV": -2.2}, "B 2p": {"electrons_per_atom": 2.3, "centre_eV": -4.79, "lower_mark_eV": -6.8, "upper_mark_eV": -2.3}}, "states_at_the_fermi_level_per_eV_per_atom": 0.17, "mean_states_per_eV_per_atom_in_ranges_from_the_fermi_level": {"−1.5 to 0 eV": 0.94, "−0.3 to 0 eV": 0.62, "0 to 0.3 eV": 0.13, "0 to 1.5 eV": 0.37}, "shares_at_the_fermi_level_percent": {"Rh 4d": 93, "Sn 5p": 3, "B 2p": 1, "the rest": 3}, "states_at_the_fermi_level_per_eV_per_atom_of_its_element": {"Rh 4d": 0.26, "Sn 5s": 0.001, "Sn 5p": 0.027, "B 2p": 0.01}}, "structure": {"cell": {"a": 5.722, "c": 4.249}, "sites": [["Rh", "2a", 0, 0, 0], ["Rh", "4h", 0.1914, 0.6914, 0.5], ["Sn", "2d", 0, 0.5, 0], ["B", "2b", 0, 0, 0.5]], "relaxed_in": "r²SCAN", "starting_structure": "a calculated one from the Open Quantum Materials Database"}, "ground_state": {"method": "r²SCAN", "program": "our DFT code", "energy_above_hull_meV_per_atom": 0, "magnetic_order": "none"}, "notes_on_the_results": {"notes": ["Within 1.5 eV of the Fermi level the density of states, per eV and atom and averaged over about 0.1 eV, is highest (1.94) at −1.30 eV. It stays above half of that from −2.38 to −1.07 eV, which reaches beyond those 1.5 eV. Within 1.5 eV of the Fermi level it is lowest (0.11) at +0.10 eV."]}, "run_times": {"this_property": ["Our DFT code, r²SCAN single point with density of states (10 atoms, 324 k-points, 2,304-point k-mesh for the density of states): 18 s on 16 vCPUs (AMD EPYC)."]}}